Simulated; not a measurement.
{"formula": "GdSeCl", "space_group": "Pmmn", "property": "band gap", "method": {"name": "HSE06, without phonons or spin–orbit coupling", "program": "dft", "known_error": "In our tests on 150 semiconductors to which it gave 1 to 4 eV, HSE06 missed the measured gap by 0.3 eV on average, and was up to about 1 eV too narrow in ionic ones."}, "notes": ["Whether the gap is direct is judged in the zone of the magnetic cell, which is twice as large as the crystal's primitive cell and folds its bands.", "HSE06 with spin–orbit coupling isn't set up here for magnets.", "The remaining notes are on the crystal's structure and ground state.", "r²SCAN+rVV10 can choose the wrong magnetic order, or give one to a crystal that really has none."], "caution": "The crystal's structure or ground state is in some doubt; see the notes after the results.", "values": {"band_gap_eV": 3.32, "gap_type": "indirect", "least_direct_gap_eV": 3.35, "band_gap_with_spin_orbit_eV": null}, "structure": {"origin_choice": 2, "cell": {"a": 4.112, "b": 5.642, "c": 7.548}, "sites": [["Gd", "2a", 0.25, 0.25, 0.1623], ["Se", "2b", 0.25, 0.75, 0.1079], ["Cl", "2b", 0.25, 0.75, 0.607]], "relaxed_in": "r²SCAN+rVV10", "starting_structure": "a calculated one, made by putting other elements into a structure from the Materials Project or the Crystallography Open Database and relaxing it with the learned potential PET-OMat"}, "ground_state": {"method": "r²SCAN+rVV10", "program": "dft", "energy_above_hull_meV_per_atom": 40, "band_gap_eV": 2.57, "magnetic_order": "antiferromagnetic"}, "notes_on_the_results": {"notes": ["The remaining notes are on the crystal's structure and ground state.", "Another structure of this formula, one built by analogy with a form of LaSeCl, in space group Pnma, lies 19 meV per atom below the crystal."]}, "run_times": {"this_property": ["HSE06 single point with band energies (12 atoms, 3×3×3 k-mesh, bands at 9 k-points, spin-polarised): 39 s on 16 vCPUs (Intel Xeon)."]}}